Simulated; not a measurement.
{"formula": "Co2FeAl", "space_group": "Fm-3m", "property": "core-level shift in X-ray photoemission", "of": {"line": "Fe 2p", "reference": "LaFePO, in space group 129"}, "method": {"name": "r²SCAN without spin–orbit coupling, with a core electron lifted to the Fermi level on one atom in a supercell of 32 atoms, and the valence electrons relaxed (ΔSCF). Our own script subtracts the reference crystal's result", "program": "VASP 6.6.1", "known_error": "Our only tests on magnets were ten lines of Fe, Co, Ni, NiO, Co₃Sn₂S₂, CuBi₂O₄ and VN (to which r²SCAN gives moments), of which divalent Cu's lay 1.5 eV below the measured one, and the others from 0.7 below to 0.4 above, while in ionic oxides without moments most lines were about 1 eV too high."}, "notes": ["A positive shift is a higher binding energy than the reference's. The initial-state part is from the level's depth in the ground state, and the screening part is positive where the hole is screened less well than in the reference. Satellites, vibrations and surfaces are left out.", "The level's depth is from the crystal's own cell, and the screening part from two runs of the supercell with the same settings, with the hole and without. There the hole's atom is a species of its own, and the others may have softer PAW files.", "The reference was calculated at its structure as relaxed in r²SCAN.", "The remaining notes are on the crystal's structure and ground state.", "r²SCAN can give a metal moments that are too large, or that the real one lacks, and can choose the wrong order."], "caution": "Some of these results are doubtful; see the notes after them.", "values": {"binding_energy_from_the_fermi_level_eV": 707.97, "binding_energy_shift_eV": 1.17, "initial_state_part_eV": 0.69, "screening_part_eV": 0.48, "counted_from": "the Fermi level", "reference_counted_from": "the Fermi level"}, "structure": {"cell": {"a": 5.659}, "sites": [["Co", "8c", 0.25, 0.25, 0.25], ["Fe", "4a", 0, 0, 0], ["Al", "4b", 0.5, 0.5, 0.5]], "relaxed_in": "r²SCAN", "starting_structure": "a calculated one from the Materials Project"}, "ground_state": {"method": "r²SCAN", "program": "our DFT code", "energy_above_hull_meV_per_atom": 0, "magnetic_order": "ferromagnetic"}, "notes_on_the_results": {"notes": ["The spins were started in the crystal's ferromagnetic order. The reference, LaFePO, is calculated with no moments allowed, so any shift includes what the moments themselves do. The calculated moment on Fe, if it is real, would split the line into a multiplet. That is left out, since the level is averaged over both spins, so a spectrum's tallest peak may lie elsewhere. The hole changes its atom's valence moment from 2.9 to 2.2 μB. A real line then has satellites, and this is the energy of its best screened part."]}, "run_times": {"this_property": ["VASP, r²SCAN ground state with its core levels, 2 runs: 1.7 min (4 atoms, 17×17×17 k-mesh, spin-polarised) and 13 min (8 atoms, 648 k-points) on 16 vCPUs (AMD EPYC).", "VASP, r²SCAN ΔSCF core-level binding energy from a ground state and a core-hole run, 2 runs: 17 min (32 atoms, 4×4×4 k-mesh, spin-polarised) and 51 min (64 atoms, 3×3×3 k-mesh) on 16 vCPUs.", "Together these used 22 vCPU-hours.", "Its runs, timed or not, include those on its reference."]}}